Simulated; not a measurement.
{"material": "amorphous Zn₇₃Si₂₇ oxide", "nominal_atomic_percent": {"O": 55.95, "Si": 11.89, "Zn": 32.16}, "how_its_cells_were_made": "The learned potential PET-MAD-S 1.6 cooled 6 melts of about 101 atoms (starting temperature 3200 to 3700 K) at 69 to 82 K/ps, with its pressure corrected to DFT's, to 45% of their starting temperature, and then to 300 K in a few ps. VASP, in r²SCAN+rVV10 without spin, then relaxed each glass's atoms and volume at 0 K. Springs kept the hot anions from pairing. So fast a quench leaves more disorder than a real glass has, and the composition may really crystallise or unmix.", "cell": "Number 1 of 6. One cell's values scatter about the glass's.", "atoms_in_the_cell": {"O": 56, "Si": 12, "Zn": 32}, "structure": {"method": "A learned potential's quench, last relaxed in r²SCAN+rVV10 by our DFT code.", "cubic_cell_side_angstrom": 10.816, "positions_angstrom": {"O": [[6.59, 8.8, 10.07], [0.34, 8.16, 7.89], [7.61, 1.48, 2.49], [4.7, 3.74, 3.35], [7.21, 6.02, 6.28], [8.74, 8.76, 6.24], [8.64, 1.44, 8.33], [6.39, 9.88, 4.28], [5.01, 10.69, 9.29], [6.9, 0.43, 0.13], [4.69, 6.36, 5.61], [3.17, 6.84, 0.82], [0.56, 8.61, 4.35], [6.05, 7.49, 2.13], [8.53, 8.11, 3.14], [0.11, 0.68, 9.54], [10.32, 6.25, 4.97], [1.49, 4.09, 6.14], [1.7, 0.68, 4.53], [0.02, 2.75, 7.79], [2.4, 3.81, 8.59], [4.74, 9.88, 0.99], [2.68, 9.8, 8.88], [4.8, 1.34, 4.71], [6.85, 10.57, 7.28], [8.82, 0.55, 4.83], [6.38, 5.56, 0.02], [5.22, 1.82, 1.56], [9.57, 3.93, 1.85], [7.5, 5.51, 3.05], [0.3, 5.42, 8.0], [3.51, 8.86, 3.23], [8.52, 7.41, 8.69], [3.37, 1.17, 7.53], [2.98, 1.33, 10.2], [5.64, 7.92, 7.43], [10.01, 9.26, 0.38], [1.15, 4.06, 0.63], [8.48, 6.75, 1.04], [10.74, 10.72, 6.8], [10.62, 2.74, 4.25], [2.59, 6.76, 7.76], [1.83, 10.16, 1.54], [0.04, 1.74, 1.58], [9.89, 2.97, 10.2], [6.65, 3.08, 4.97], [7.23, 3.06, 0.33], [4.1, 4.11, 0.75], [0.83, 6.94, 10.04], [2.87, 2.21, 2.14], [3.71, 9.38, 6.04], [0.52, 6.8, 2.45], [4.11, 3.64, 5.88], [5.46, 2.6, 8.88], [2.14, 6.47, 4.55], [5.3, 5.28, 8.03]], "Si": [[10.04, 1.92, 8.97], [1.07, 3.99, 7.69], [6.8, 1.75, 1.1], [3.49, 0.42, 8.95], [5.81, 10.08, 10.58], [4.23, 3.06, 1.96], [5.02, 2.94, 4.77], [7.58, 7.02, 2.41], [5.7, 6.35, 6.91], [0.68, 6.99, 4.06], [10.59, 3.22, 0.83], [1.12, 6.79, 8.44]], "Zn": [[3.02, 5.33, 5.94], [1.47, 5.98, 0.83], [7.08, 4.91, 4.74], [10.76, 1.14, 5.38], [3.34, 0.54, 1.14], [5.93, 4.21, 9.63], [8.31, 9.44, 4.45], [1.33, 2.04, 3.17], [3.64, 7.79, 4.78], [10.7, 8.9, 6.1], [5.62, 9.69, 6.05], [0.25, 0.01, 0.57], [0.9, 10.19, 8.35], [4.09, 3.14, 7.7], [3.62, 8.4, 7.76], [6.7, 1.31, 8.48], [0.01, 4.45, 4.95], [7.37, 7.03, 10.22], [3.27, 0.5, 5.7], [2.66, 3.28, 10.43], [5.38, 9.2, 2.82], [6.88, 1.03, 4.31], [7.26, 8.87, 8.15], [7.88, 4.66, 1.18], [8.85, 6.91, 6.77], [2.9, 8.57, 1.32], [4.86, 6.14, 0.98], [9.99, 8.12, 9.72], [1.87, 9.87, 3.53], [8.72, 0.11, 6.8], [9.22, 2.28, 3.01], [9.99, 7.99, 1.74]]}}, "density": {"method": "The volume that VASP's r²SCAN+rVV10 gave after the learned potential's quench.", "known_error": "It was 4% from the measured density (root mean square) in 45 oxide glasses and dense films.", "g_per_cm3": 4.36}, "thermal_conductivity": {"method": "Calculated by the harmonic theory of Allen and Feldman, in r²SCAN+rVV10 without spin, by our plane-wave PAW DFT code. That relaxed the cell's atoms again at its volume, to 0.003 eV/Å, and found its force constants by perturbation theory, at 500 eV and Γ. They were interpolated to 4×4×4 wavevectors, with the long-ranged forces of the Born charges. A mode's diffusivity sums its couplings to the others by the heat flux, and we gave that sum's delta function a Gaussian's standard deviation of 1.1 meV, which is four spacings of the lower half of the modes. The modes have Bose–Einstein statistics, and the structure is frozen at every temperature. Anharmonicity, the long free paths of sound waves, any electrons' heat and a film's interfaces are left out.", "known_error": "It usually reads low, and it failed its check on films. For about 55 bulk oxide glasses at room temperature, it gave a median 0.8 of the measured value, and 0.65 to 1.1 for eight in ten. About a quarter of those were measured as diffusivities, which we multiplied by our own heat capacities. For 19 oxide and nitride films the median was 0.8 too, but that range was 0.5 to 1.6, and it predicted the changes between one laboratory's films no better than assuming none. In–Zn and In–Ga–Zn oxides read 0.45 to 0.75, and no oxide of Hf or Zr could be checked. Other temperatures are nearly unchecked, and the cold values can be much lower still, as Si₃N₄'s was at 100 K.", "cautions": ["Some of these results are doubtful; see the notes after them."], "at_300_k_w_per_m_k": 0.678, "along_x_y_and_z_at_300_k_w_per_m_k": [0.663, 0.675, 0.695], "by_temperature_w_per_m_k": {"100 K": 0.424, "150 K": 0.531, "200 K": 0.599, "250 K": 0.645, "300 K": 0.678, "400 K": 0.719, "500 K": 0.743, "600 K": 0.758}, "notes_on_the_results": {"cautions": ["In this cell, some interpolated modes away from Γ are imaginary, and are left out."]}}, "dielectric_response": {"method": "Perturbation theory in r²SCAN+rVV10 by our DFT code, on a shifted 2×2×2 mesh, with the ions' part from the harmonic modes at Γ. One soft mode can dominate that part in a cell.", "known_error": "These weren't themselves checked against measurements. In 356 oxide cells both constants were a median 2% above those of a method in VASP, whose static constant erred by about 25% against measured oxides. That one was 1.6 to 1.8 times too high for five of nine films with much La or Zr, and only 0.4 to 0.6 of the four highest measured constants, those of Nb₂O₅, SrTa₂O₆, LaLuO₃ and a bismuth borate.", "electronic_dielectric_constant": 3.21, "static_dielectric_constant": 10.8, "mean_born_charges_e": {"O": -1.84, "Si": 3.13, "Zn": 2.05}}, "run_times": ["r²SCAN+rVV10 relaxation, perturbation theory with a field and Allen–Feldman sums in our DFT code (100 atoms): 503 s on 16 vCPUs (AMD EPYC)."]}